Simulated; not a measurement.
{"formula": "C14H10N4", "space_group": "P-1", "property": "relaxed structure and formation energy", "method": {"name": "r²SCAN+rVV10", "program": "dft", "known_error": "On molecular and organic crystals with hydrogen in our tests, none with a Hubbard U, it put 14 formation energies 0.1 eV per atom below their measured enthalpies, and made volumes 5% too small, on average. Its competing phases and elements may have used any of our builds. Put on one zero, their energies agreed within 0.13 meV per atom in nine of ten, but about one magnetic run in fifty ended in another state."}, "notes": ["The hull is built from a list of measured and predicted phases of these elements, in the same method. Most of those were relaxed by a learned potential and then loosely by DFT, which in a few left the potential's cell as it was.", "The formation energy leaves out zero-point energy, which matters with so much hydrogen.", "The cohesive energy is relative to free atoms, and not to free molecules.", "An organic compound can lie far above the hull and still keep, since its bonds change only over high barriers.", "A label such as C1 counts that element's sites, in the structure's order.", "The formation energy is relative to graphite, H₂ molecules and N₂ molecules.", "Our list of phases has no other structure of this formula, so none was compared.", "In a crystal of molecules, the gap in r²SCAN+rVV10 was typically 35 to 45% narrower than by G₀W₀ in our tests."], "structure": {"cell": {"a": 6.31, "b": 6.607, "c": 7.002, "alpha": 109.9, "beta": 90.33, "gamma": 107.26}, "sites": [["C", "2i", 0.0034, 0.3003, 0.1001], ["C", "2i", 0.1643, 0.1599, 0.7496], ["C", "2i", 0.2297, 0.3158, 0.1123], ["C", "2i", 0.3113, 0.238, 0.9271], ["C", "2i", 0.3453, 0.6004, 0.4657], ["C", "2i", 0.3672, 0.4094, 0.3108], ["C", "2i", 0.4771, 0.6898, 0.6526], ["H", "2i", 0.0741, 0.6456, 0.7617], ["H", "2i", 0.2165, 0.0999, 0.5985], ["H", "2i", 0.2312, 0.6841, 0.4357], ["H", "2i", 0.4845, 0.2417, 0.9196], ["H", "2i", 0.4652, 0.8419, 0.7703], ["N", "2i", 0.0494, 0.8482, 0.251], ["N", "2i", 0.1307, 0.7799, 0.0733]], "relaxed_in": "r²SCAN+rVV10", "before_relaxation": {"source": "a measured one from the Crystallography Open Database", "space_group": "P-1", "cell": {"a": 6.359, "b": 6.931, "c": 7.068, "alpha": 110.28, "beta": 90.82, "gamma": 106.59}, "sites": [["C", "2i", 0.005, 0.3026, 0.0994], ["C", "2i", 0.1601, 0.1577, 0.7543], ["C", "2i", 0.2278, 0.3157, 0.1126], ["C", "2i", 0.3067, 0.2371, 0.9306], ["C", "2i", 0.3522, 0.5984, 0.4604], ["C", "2i", 0.3672, 0.4095, 0.3121], ["C", "2i", 0.4839, 0.6877, 0.6462], ["H", "2i", 0.062, 0.649, 0.777], ["H", "2i", 0.211, 0.109, 0.632], ["H", "2i", 0.256, 0.67, 0.431], ["H", "2i", 0.456, 0.236, 0.922], ["H", "2i", 0.474, 0.823, 0.751], ["N", "2i", 0.051, 0.8502, 0.2498], ["N", "2i", 0.1308, 0.7774, 0.0724]]}}, "values": {"formation_energy_eV_per_atom": 0.112, "energy_above_hull_meV_per_atom": 289, "cohesive_energy_eV_per_atom": 5.26, "band_gap_eV": 2.45, "gap_is_direct": false, "least_direct_gap_eV": 2.6, "density_g_per_cm3": 1.49, "volume_Å3_per_atom": 9.29, "magnetic_order": "none", "dimensions_of_bonding": 0, "is_polar": false, "nearest_neighbours_Å": {"C–H": 1.08, "C–N": 1.33, "C–C": 1.39}, "neighbours": {"C1 and C2": "1 H at 1.08 to 1.09 Å, 1 N at 1.33 Å and 1 C at 1.39 to 1.40 Å (N–C–C 124°)", "C3 and C6": "3 C at 1.39 to 1.47 Å", "C4, C5 and C7": "1 H at 1.08 to 1.09 Å and 2 C at 1.39 to 1.40 Å (C–C–C 117 to 121°)", "H1, H2, H3, H4 and H5": "1 C at 1.08 to 1.09 Å", "N1 and N2": "1 C at 1.33 Å and 1 N at 1.33 Å (C–N–N 119°)"}, "lowest_mixture_of_other_formulas": [{"formula": "C", "share_of_atoms": 0.482}, {"formula": "NH3", "space_group": "P2_13", "share_of_atoms": 0.429, "formation_energy_eV_per_atom": -0.365, "structure_is_from": "the Materials Project"}, {"formula": "C3H6N6", "space_group": "P2_1/c", "share_of_atoms": 0.089, "formation_energy_eV_per_atom": -0.23}], "energy_above_that_mixture_meV_per_atom": 289}, "measured": ["Measured at an unlisted temperature: a = 6.359 Å, b = 6.931 Å, c = 7.068 Å, α = 110.28°, β = 90.82° and γ = 106.59° (Degtyarenko et al., Acta Crystallographica C, 2008; COD 2016679). The relaxed volume is 6.3% smaller. In the measured cell, the relaxed fractional coordinates put every atom but H within 0.07 Å of its measured place, and every H within 0.23 Å. A measured place of H is often rough, above all where it was found with X-rays, which hardly see H and put it too near the atom that it is bonded to.", "Measured: volume 9.92 Å³/atom (296 K, diffraction)."], "notes_on_the_results": {"notes": ["DFT reaches this structure both by itself and after a learned potential has taken the relaxation's first steps. No distortion of lower symmetry was looked for, except any that an order of spins or orbitals brings, so the crystal may be unstable against one.", "Its volume ends 6% smaller than in the measured structure from which it began. The calculation leaves out thermal and zero-point expansion.", "The strongest bonds, judged by their lengths, form separate C₁₄H₁₀N₄ groups, and the shortest contact between those is H–H at 2.41 Å. Between atoms other than H it is C–N at 3.10 Å.", "No moments survive from a start with parallel spins.", "The band gap is indirect, from the zone-boundary point k = (0.5, −0.5, 0.5) to the zone-boundary point k = (0, 0.5, 0). The least direct gap lies at a point near k = (0.39, 0.3, −0.12). Here k is in the reciprocal axes of the conventional cell."]}, "run_times": {"relaxation_and_ground_state": ["The learned potential PET-MAD, first guess at the structure, which DFT may not use (28 atoms): 19 s on 4 vCPUs (Intel Xeon).", "r²SCAN+rVV10 single point, 2 runs (28 atoms, 36 k-points, spin-polarised): 6 to 7 s each on 16 vCPUs (AMD EPYC).", "r²SCAN+rVV10 relaxation, 5 runs (28 atoms): from 7 s (36 k-points, 2 steps) to 24 s (36 k-points, 6 steps) on 16 vCPUs, summing to 69 s.", "r²SCAN+rVV10 single point with band energies, 3 runs (28 atoms, 36 k-points): from 6 s (bands at 30 k-points) to 9 s (bands at 154 k-points) on 16 vCPUs (AMD EPYC), summing to 22 s.", "Together these used 29 vCPU-minutes."]}}